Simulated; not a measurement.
{"formula": "Ra4PbF10", "space_group": "R-3m", "property": "relaxed structure and formation energy", "method": {"name": "r²SCAN", "program": "dft", "known_error": "On oxides and halides in our tests, it missed measured formation enthalpies by 0.07 eV per atom and volumes by 1% on average."}, "notes": ["A learned potential took the relaxation's first steps, and DFT finished it. No distortion of lower symmetry was looked for, except any that an order of spins or orbitals brings, so the crystal may be unstable against one.", "The values with spin–orbit coupling rest on a further run, with no atom moved. All the others leave it out. In our tests on four compounds of Pb, formation energies lay 0.12 eV per atom below measured enthalpies on average without the coupling, and 0.03 below with it.", "The hull is built from a list of measured and predicted phases of these elements, in the same method. Most of those were relaxed by a learned potential and then loosely by DFT, which in a few left the potential's cell as it was.", "Without spin–orbit coupling, which lowers free atoms of Tl, Pb, Bi and Po, the cohesive energy is too high.", "A label such as Ra1 counts that element's sites, in the structure's order.", "The formation energy is relative to bcc Ra, fcc Pb and F₂ molecules.", "Our list of phases has no other structure of this formula, so none was compared.", "Nearly all the compounds of Ra from which the hull is built are copies of like elements' compounds, so a missing competing phase is likelier than usual.", "Radium has no stable isotope, so this crystal is radioactive.", "Without spin–orbit coupling, the gap in r²SCAN of a halide of Tl or Pb is typically about 10% too narrow.", "With spin–orbit coupling a gap in r²SCAN is usually too narrow, so it needn't be nearer the real one than the gap without."], "values": {"formation_energy_eV_per_atom": -3.758, "energy_above_hull_meV_per_atom": 11, "cohesive_energy_eV_per_atom": 4.92, "band_gap_eV": 5.23, "gap_is_direct": false, "least_direct_gap_eV": 5.48, "density_g_per_cm3": 6.92, "volume_Å3_per_atom": 20.82, "magnetic_order": "none", "formation_energy_with_spin_orbit_eV_per_atom": -3.73, "band_gap_with_spin_orbit_eV": 4.95, "least_direct_gap_with_spin_orbit_eV": 4.99, "dimensions_of_bonding": 3, "is_polar": false, "nearest_neighbours_Å": {"Pb–F": 2.5, "Ra–F": 2.74}, "neighbours": {"Ra1 and Ra2": "8 F at 2.74 to 2.78 Å [RaF₈ cube]", "Pb": "8 F (2 at 2.50 and 6 at 2.67 Å) [PbF₈ cube]", "F1": "1 Pb at 2.50 Å and 3 Ra at 2.74 Å", "F2, F3 and F5": "4 Ra at 2.75 to 2.78 Å", "F4": "3 Pb at 2.67 Å and 1 Ra at 2.74 Å"}, "lowest_mixture_of_other_formulas": [{"formula": "RaF2", "space_group": "Fm-3m", "share_of_atoms": 0.8, "formation_energy_eV_per_atom": -4.072}, {"formula": "PbF2", "space_group": "Fm-3m", "share_of_atoms": 0.2, "formation_energy_eV_per_atom": -2.557, "structure_is_from": "the Materials Project"}], "energy_above_that_mixture_meV_per_atom": 11}, "structure": {"cell": {"a": 4.465, "c": 54.28}, "sites": [["Ra", "6c", 0, 0, 0.201], ["Ra", "6c", 0, 0, 0.3968], ["Pb", "3a", 0, 0, 0], ["F", "6c", 0, 0, 0.0461], ["F", "6c", 0, 0, 0.1499], ["F", "6c", 0, 0, 0.2523], ["F", "6c", 0, 0, 0.3463], ["F", "6c", 0, 0, 0.4481]], "relaxed_in": "r²SCAN", "before_relaxation": {"source": "a guess, made by putting other elements into another crystal's structure, with its cell estimated from like compounds, by learned potentials and a fit to DFT's volumes", "space_group": "R-3m", "cell": {"a": 4.445, "c": 54.189}, "sites": [["Ra", "6c", 0, 0, 0.2012], ["Ra", "6c", 0, 0, 0.3965], ["Pb", "3a", 0, 0, 0], ["F", "6c", 0, 0, 0.0457], ["F", "6c", 0, 0, 0.1497], ["F", "6c", 0, 0, 0.2526], ["F", "6c", 0, 0, 0.3466], ["F", "6c", 0, 0, 0.4475]]}}, "notes_on_the_results": {"notes": ["Through its 8 F, Ra1 shares edges with 12 Ra. Through its 8 F, Ra2 shares edges with 9 Ra and 3 Pb. Through its 8 F, Pb shares edges with 6 Ra and 6 Pb.", "The relaxed crystal is itself among the listed phases, one built by analogy with a form of Ba₄PbF₁₀.", "No moments survive from a start with parallel spins.", "The band gap is indirect, from the zone-boundary point k = (0.5, 0, 0.5) to the zone-boundary point k = (0, 0, 1.5). The least direct gap lies at the zone-boundary point k = (0.5, 0, 0.5). Here k is in the reciprocal axes of the conventional cell."]}, "run_times": {"relaxation_and_ground_state": ["The learned potential PET-MAD, first guess at the structure, which DFT may not use (15 atoms): 17 s on 4 vCPUs (AMD EPYC).", "r²SCAN single point, 2 runs (15 atoms, 25 k-points): 22 s and 30 s (spin-polarised) on 4 vCPUs (Intel Xeon).", "r²SCAN relaxation (15 atoms, 25 k-points, 8 steps): 2.2 min on 4 vCPUs (Intel Xeon).", "r²SCAN relaxation (15 atoms, 169 k-points, 2 steps): 24 s on 16 vCPUs (Intel Xeon).", "r²SCAN single point with band energies, 2 runs (15 atoms, 25 k-points): 44 s (bands at 37 k-points) and 54 s (bands at 38 k-points) on 4 vCPUs (Intel Xeon).", "r²SCAN+SOC single point with band energies, 2 runs (15 atoms, 25 k-points): 42 s (bands at 8 k-points) and 9.6 min (with a search for the band edges over many further k-points) on 16 vCPUs (Intel Xeon).", "Together these used 3.2 vCPU-hours."]}}